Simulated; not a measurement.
{"formula": "IrSb2", "space_group": "P2_1/c", "property": "band gap's change with temperature", "method": {"name": "the non-adiabatic theory of Allen, Heine and Cardona, with r²SCAN's electrons and harmonic phonons from displaced atoms in a supercell, and a learned potential's thermal expansion", "program": "VASP 6.6.1, with our DFT code for the Born charges, the electronic permittivity and the expansion's effect on the gap; UPET 0.3.1 for the learned potentials; phonopy 4.13.0 to test the phonons; and our own scripts for the force constants, the longest polar waves, Fröhlich's estimate and the expansion", "known_error": "In our tests on tetrahedral group IV, III–V and II–VI semiconductors, 12 slopes near 300 K were typically 12% off measurement, mostly too gentle, and 15 zero-point shifts 40% off (most against the values in Miglio et al., arXiv:2011.12765), mostly too large in size, but other crystals may err far more: in LiH the method missed nearly all of the gap's measured fall from 0 to 300 K."}, "notes": ["Each shift, and each change of the cell, is from the static crystal, whose atoms are at rest. A band edge's shift is positive upward in energy. The edges' wave vectors are the ground state's, and a real or warm crystal may order its valleys otherwise. Excitons, spin–orbit coupling and the phonons' anharmonicity are left out.", "The thermal expansion is by the quasi-harmonic approximation to first order, in the learned potential PET-OMAD, on a structure that the potential relaxed and DFT didn't. Its strains are put on the cell that is given, and DFT gives their effect on the gap.", "Such potentials' expansions are typically 10 to 20% off measurement, and sometimes far more, and they often err on which axis expands more.", "The phonons were calculated in one supercell, of 48 atoms and with one wave vector for its electrons, and interpolated to a mesh of 14×12×12, with a correction for longer polar waves.", "With Sb and Ir, spin–orbit coupling can change an edge and its shift.", "Fröhlich's binding, αħω, is what the field of the polar phonons alone would give a carrier at its band edge, and is only for comparison. Its mass is the square of the mean of √m over directions and over the edge's bands, a polar phonon's energy from the edge.", "A band edge's k is in the reciprocal vectors of the cell that is given.", "The gap at 300 K is the ground state's gap without spin–orbit coupling plus the shift, so it has that gap's error."], "caution": "Some of these results are doubtful; see the notes after them.", "structure": {"cell": {"a": 6.647, "b": 6.594, "c": 6.746, "beta": 114.76}, "sites": [["Ir", "4e", 0.2287, 0.0007, 0.21], ["Sb", "4e", 0.1555, 0.6372, 0.3225], ["Sb", "4e", 0.3505, 0.1338, 0.6223]], "relaxed_in": "r²SCAN", "starting_structure": "a calculated one from the Materials Project"}, "values": {"slope_at_300_K_meV_per_K": -0.56, "zero_point_shift_meV": -66, "shift_at_300_K_meV": -193, "change_from_0_to_300_K_meV": -127, "band_gap_at_300_K_in_r²SCAN_eV": 0.36, "by_vibrations_at_a_fixed_lattice": {"slope_at_300_K_meV_per_K": -0.5, "zero_point_shift_meV": -61, "shift_at_300_K_meV": -173}, "by_thermal_expansion": {"slope_at_300_K_meV_per_K": -0.06, "zero_point_shift_meV": -5, "shift_at_300_K_meV": -20}, "valence_edge_at_a_fixed_lattice": {"at": "a point near k = (0.43, 0, −0.29)", "slope_at_300_K_meV_per_K": 0.17, "zero_point_shift_meV": 24, "shift_at_300_K_meV": 60}, "conduction_edge_at_a_fixed_lattice": {"at": "a point near k = (0.04, 0.02, 0.2)", "slope_at_300_K_meV_per_K": -0.33, "zero_point_shift_meV": -37, "shift_at_300_K_meV": -113}, "frohlich_coupling": {"hole": 0.19, "electron": 0.31}, "frohlich_binding_meV": {"hole": 4, "electron": 7}, "frohlich_mass_m_e": {"hole": 0.32, "electron": 0.93}, "mean_electronic_permittivity": 21.1, "mean_static_permittivity": 29.5, "mean_polar_phonon_meV": 23, "mean_phonon_meV": 19, "rms_displacement_along_one_axis_pm": {"Sb": {"0 K": 3.2, "300 K": 6.4}, "Ir": {"0 K": 2.7, "300 K": 5.7}}, "volume_change_in_a_learned_potential_percent": {"0 K": 0.26, "300 K": 0.69}, "axes_change_at_300_K_in_a_learned_potential_percent": {"a": 0.25, "b": 0.24, "c": 0.16}}, "measured": ["The measured band gap is about 0.98 eV, at high temperatures, from electrical measurements, on a polycrystal, taken here to be of the form with space group P2_1/c (Caillat, Journal of Physics and Chemistry of Solids, 1996).", "A measured gap includes the effects of vibrations and of spin–orbit coupling, which usually narrow it, and an optical one is lower again by the exciton's binding. Where the gap is indirect, a value that isn't said to be direct or indirect may be the lowest direct gap."], "ground_state": {"method": "r²SCAN", "program": "our DFT code", "energy_above_hull_meV_per_atom": 0, "band_gap_eV": 0.56, "band_gap_with_spin_orbit_eV": 0.6, "magnetic_order": "none"}, "notes_on_the_results": {"notes": ["A second learned potential, PET-MAD, gives its own expansion, likewise of a structure that it relaxed, which moves the gap by −10 meV at 0 K and −32 meV at 300 K, with a slope of −0.099 meV/K.", "Halving that mesh moves the shifts at 0 and 300 K by 7 and 11 meV, and the slope by 0.02 meV/K.", "Another valley lies close to the valence edge, and may shift differently.", "Another valley lies close to the conduction edge, and may shift differently.", "The valence edge's shift was taken 0.05 Å⁻¹ from it, at the nearest point that the sums' meshes hold, which makes it less sure.", "The conduction edge's shift was taken 0.07 Å⁻¹ from it, at the nearest point that the sums' meshes hold, which makes it less sure.", "In VASP's runs for the vibrations, the gap between the wave vectors of the ground state's edges is 0.55 eV before any shift.", "The remaining notes are on the crystal's structure and ground state.", "An estimate puts this formula's other structure higher. It rests on a stored DFT result in ABINIT's r²SCAN, shifted by a fit to the scale of our DFT code's r²SCAN. Only the shift depends on a structure that a learned potential relaxed.", "Without spin–orbit coupling, a narrow gap in r²SCAN of a compound of Sb, Te, Hg or Tl can be too wide as well as too narrow."]}, "run_times": {"this_property": ["Our DFT code, r²SCAN single point, 8 runs (12 atoms): from 15 s (96 k-points) to 25 s (150 k-points) on 4 vCPUs (AMD EPYC), summing to 3.0 min.", "Our DFT code, r²SCAN DFPT permittivity and Born charges with their ground state (12 atoms, 96 k-points, 288-point k-mesh for the density and further k-points of its own for the field's response): 3.0 min on 16 vCPUs (AMD EPYC).", "The learned potential PET-OMAD, relaxation, and quasi-harmonic phonons in supercells (12-atom unit cell): 2.1 min on 4 vCPUs (AMD EPYC).", "Our DFT code, r²SCAN single point with band energies, 7 runs (12 atoms, 96 k-points, bands at 64 k-points): 10 to 12 s each on 16 vCPUs (AMD EPYC), summing to 75 s.", "The learned potential PET-MAD, relaxation, and quasi-harmonic phonons in supercells (12-atom unit cell): 3.5 min on 4 vCPUs (AMD EPYC).", "Our DFT code, r²SCAN single point with band energies, 7 runs (12 atoms, 96 k-points): from 14 s (bands at 1 k-point) to 24 s (bands at 10 k-points) on 4 vCPUs (AMD EPYC), summing to 2.1 min.", "Our DFT code, r²SCAN single point with band energies (12 atoms, 96 k-points, bands at 50 k-points): 12 s on 16 vCPUs (AMD EPYC)."]}}